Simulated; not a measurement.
{"formula": "BaAuAs", "space_group": "P6_3/mmc", "property": "a calculation that gave no result", "of": {"calculation": "a search for hops in a learned potential", "settings": {"ion": "As", "by": "vacancy"}}, "method": {"name": "a search for hops in a learned potential, for the crystal as relaxed in r²SCAN+rVV10", "program": "UPET 0.3.1, and the DFT code"}, "structure": {"cell": {"a": 4.553, "c": 9.032}, "sites": [["Ba", "2a", 0, 0, 0], ["Au", "2c", "1/3", "2/3", 0.25], ["As", "2d", "1/3", "2/3", 0.75]], "relaxed_in": "r²SCAN+rVV10", "starting_structure": "a calculated one from the Materials Project"}, "ground_state": {"method": "r²SCAN+rVV10", "program": "dft", "energy_above_hull_meV_per_atom": 0, "magnetic_order": "none"}, "notes_on_the_results": {"notes": ["No barrier is given for As by vacancies, since the lowest path that was found between As's own sites needs a hop of 4.55 Å, while Au's lie 2.63 Å from them, so that a cycle of jumps through those, which isn't tried, may be lower. So DFT had no sound path to calculate. The search ran in the learned potential PET-MAD, in a supercell of 54 atoms that repeats every 12.0 Å, with the crystal's lattice held. The vacancy and its saddles were then relaxed again in a cell of 324 atoms (19.7 Å), whose energies are given. Energies are counted from the vacancy's lowest form. The hops are one of 4.55 Å along a, with its saddle at 2.78 eV; one of 5.23 Å, at 3.06 eV; one of 6.93 Å, at 4.08 eV. As the potential relaxes them, without DFT, the hops that it followed to a saddle cross the crystal in the ab plane at 2.78 eV, which fails a check and may be far off. That figure doesn't count as a value. Every barrier, place, length and energy here, but the perfect crystal's, comes from structures that the learned potential relaxed and DFT didn't. Within one search, any second potential only recalculates the energies, with no atom moved, and its figures aren't given here."]}, "run_times": {"this_calculation": ["The learned potential PET-MAD, relaxations and nudged elastic bands for a vacancy's hops, then single points of the smaller cell in PET-OMat (53 atoms, at least 3 paths, minima and saddles relaxed again with 323 atoms): 4.1 min on 16 vCPUs (AMD EPYC)."]}}